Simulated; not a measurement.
{"formula": "ScRhGa5", "space_group": "P4/mmm", "property": "electron–phonon coupling and superconductivity", "method": {"name": "Harmonic phonons and their coupling to the electrons by linear response in r²SCAN, without spin–orbit coupling, and then the isotropic Eliashberg equations, with an assumed μ* of 0.13, the conventional value (arXiv:cond-mat/9604124), which we take at the phonons' root mean square energy", "program": "dft", "known_error": "In our tests on 39 superconductors it gave 0.3 to 5.5 times the measured transition temperature, and typically 1.3 times, on 20 its λ was typically 1.5 times the value inferred from experiment, and a few metals that hardly superconduct, or don't, got transitions of up to 12 K."}, "notes": ["The mesh of phonons stands for a supercell 13 Å wide. The electrons' smearing of 0.4 eV, with which the phonons were calculated, can hide a weak charge-density wave. For the sums over the Fermi surface, the phonons and their coupling were interpolated onto a much denser mesh.", "With an eighth of the points on the mesh for the Fermi surface, λ comes out within 1%, and the transition within 0.1 K. The full mesh's density of states is within 3% of the converged one. The phonons' own mesh wasn't refined. At q = (0.5, 0, 0), q = (0.5, 0, 0.5), q = (0.5, 0.5, 0) and q = (0.5, 0.5, 0.5) in the reciprocal axes of the cell that is given, where a distortion would double the primitive cell, the phonons are merely interpolated, so an instability there could be missed.", "A transition temperature of zero means that none was found down to 0.1 K.", "Our own script gets the gap at 0 K, which is Δ and not 2Δ, from the isotropic transition by Mitrović's fit, the coherence length from that gap, and the penetration depth from λ and the plasma energy, as means over directions for a crystal without defects."], "caution": "Some of these results are doubtful; see the notes after them.", "values": {"electron_phonon_coupling_lambda": 0.38, "lambda_by_the_element_that_moves": {"Sc": 0.04, "Rh": 0.06, "Ga": 0.27}, "three_lowest_branches_share_of_lambda_percent": 24, "most_strongly_coupled_share_of_the_zone_that_gives_half_of_lambda_percent": 46, "superconducting_temperature_K": 0.18, "superconducting_temperature_at_other_mu_star_K": {"0.10": 0.47, "0.16": 0}, "superconducting_temperature_anisotropic_K": 0.18, "superconducting_temperature_by_mcmillans_formula_K": 0.21, "superconducting_temperature_by_allen_and_dynes_formula_K": 0.21, "superconducting_gap_meV": 0.027, "london_penetration_depth_nm": 44, "coherence_length_nm": 4600, "sommerfeld_coefficient_with_phonon_enhancement_mJ_per_K2_per_mol_of_formula_units": 6.0, "states_of_both_spins_at_fermi_level_per_eV_per_atom": 0.27, "plasma_energy_eV": 5.3, "root_mean_square_fermi_speed_1e6_m_per_s": 0.82, "coupling_weighted_logarithmic_mean_phonon_energy_meV": 15, "coupling_weighted_root_mean_square_phonon_energy_meV": 18, "lambda_times_mean_square_phonon_energy_meV2": 120, "phonon_energy_below_which_half_of_lambda_lies_meV": 16, "highest_phonon_energy_meV": 36}, "structure": {"cell": {"a": 4.205, "c": 6.647}, "sites": [["Sc", "1a", 0, 0, 0], ["Rh", "1b", 0, 0, 0.5], ["Ga", "1c", 0.5, 0.5, 0], ["Ga", "4i", 0, 0.5, 0.2944]], "relaxed_in": "r²SCAN", "starting_structure": "a calculated one from the Open Quantum Materials Database"}, "ground_state": {"method": "r²SCAN", "program": "dft", "energy_above_hull_meV_per_atom": 0, "magnetic_order": "none"}, "notes_on_the_results": {"notes": ["The anisotropic transition temperature is from equations that let the gap vary over the Fermi surface, and follow the density of states away from the Fermi level. At a quarter of that temperature, the middle 90% of the states at the Fermi level have gaps of 0.023 to 0.031 meV, a spread of 30% of their mean. With a transition under 1 K, that spread is unsure, and isn't among the values."]}, "run_times": {"this_property": ["r²SCAN single point, 2 runs (7 atoms): 6 s (72 k-points) and 17 s (720 k-points) on 4 vCPUs (Intel Xeon).", "r²SCAN relaxation (7 atoms, 384 k-points, 4 steps): 18 s on 4 vCPUs (Intel Xeon).", "r²SCAN DFPT electron–phonon coupling with its ground state, Boltzmann resistivity and Eliashberg equations (7 atoms, 486 k-points, 18-point q-mesh, 9,216-point fine k- and q-mesh): 4.8 min on 60 vCPUs (Intel Xeon).", "Together these used 4.8 vCPU-hours."]}}